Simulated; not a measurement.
{"formula": "LiBr", "space_group": "Fm-3m", "property": "relaxed structure and ground state", "method": {"name": "BLYP", "program": "dft", "in_general": "The crystal is relaxed with density functional theory in a plane-wave PAW code, using BLYP, a GGA functional, with spin. DFT starts from a learned potential's guess (PET-MAD or PET-OMat) where that lies near the starting structure, and from the starting structure too where the guess goes far. A few collinear magnetic orders are tried wherever a moment survives, and the relaxation keeps the starting symmetry unless such an order lowers it. All this is at 0 K, for perfectly ordered crystals, without zero-point energy, spin–orbit coupling, a Hubbard U or long-range dispersion forces."}, "values": {"volume_Å3_per_atom": 22.18, "density_g_per_cm3": 3.25, "formation_energy_eV_per_atom": -1.627, "band_gap_eV": 4.81, "least_direct_gap_eV": 4.81, "magnetic_order": "none"}, "structure": {"cell": {"a": 5.62}, "sites": [["Li", "4a", 0, 0, 0], ["Br", "4b", 0.5, 0.5, 0.5]], "relaxed_in": "BLYP", "starting_structure": "a measured one from the Crystallography Open Database", "before_relaxation": {"space_group": "Fm-3m", "cell": {"a": 5.501}, "sites": [["Li", "4a", 0, 0, 0], ["Br", "4b", 0.5, 0.5, 0.5]]}}, "measured": ["Measured at an unlisted temperature: a = 5.501 Å (Wyckoff, Crystal Structures, volume 1, 1963; COD 9008664). The relaxed volume is 6.6% larger."], "notes_on_the_results": {"notes": ["Relaxed LiBr: space group Fm-3m, 2 atoms in the primitive cell, 22.18 Å³ per atom, 3.25 g/cm³", "Neighbours: Li has 6 Br at 2.81 Å [LiBr₆ octahedron]. Br has 6 Li at 2.81 Å. The shortest Li–Li distance is 3.97 Å.", "Formation energy: −1.627 eV per atom, from bcc Li (space group Im-3m) and solid Br₂ (space group Cmce).", "Magnetism: no moments survive from a start with parallel spins.", "Band gap (BLYP): 4.81 eV, direct, at Γ. The valence bands are as high at a point near k = (0.18, 0.18, 0), to within 0.01 eV. Here k is in the reciprocal axes of the conventional cell."]}, "run_times": {"this_calculation": ["BLYP single point, 2 runs (2 atoms): 1 s (6×6×6 k-mesh, spin-polarised) and 1 s (1,024 k-points) on 4 vCPUs (Intel Xeon).", "BLYP relaxation (2 atoms, 6×6×6 k-mesh, 4 steps): 2 s on 4 vCPUs (Intel Xeon).", "BLYP single point with band energies, 2 runs (2 atoms, 6×6×6 k-mesh): 1 s (bands at 69 k-points) and 1 s (bands at 9 k-points) on 4 vCPUs (Intel Xeon).", "Together these used 24 vCPU-seconds."]}}